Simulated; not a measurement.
{"material": "amorphous Ba₀.₅Zn₀.₅O₀.₇₃N₀.₁₈ on GaN", "family": "amorphous insulators on GaN and silicon carbide", "design": {"channel": "GaN", "host": "Ba", "guest": "Zn", "share": 0.5, "nitrogen": 0.2}, "what": "one periodic stack of amorphous Ba₀.₅Zn₀.₅O₀.₇₃N₀.₁₈ and GaN(0001), with two interfaces", "formula": "Ba30Ga120Zn30H18N132O51", "method": "Quenched from the melt with the learned potential PET-MAD, and partly relaxed in r²SCAN with the channel's inner planes held. The barriers use this stack's line-up, HSE06 edges for the channel, and dielectric-dependent PBE0 edges for the vibrating glass. The channel is two mirrored halves, whose backs are capped with hydrogen and face each other across a gap.", "check_against_measurements": {"summary": "Barriers for holes were compared with 18 photoemission values from three groups, mostly of simple oxides on GaN. A change of insulator within one group's values was 0.63 eV off, against 1.03 eV for predicting no change, but among the metal oxides alone it was hardly better than predicting no change. Barriers for electrons failed the same check (1.6 eV off, no better than no change), and oxynitrides, the interface's own dipole and the other properties are unchecked.", "properties": {"barrier for holes": {"bar": "missed, with an error in a change of 0.63 eV, where 0.5 was allowed and predicting no change gives 1.03", "least_change_taken_as_resolved": "0.65 eV"}}, "failed": {"barrier for electrons": "an error in a change of 1.63 eV, against a bar of 0.50 and 1.60 for predicting no change"}}, "known_limit": "Against 12 measured cases on GaN and SiC, ten of this method's conduction edges were within about 0.8 eV, as often high as low. MgO's was about 3 eV too low, and that of an oxide of Al and Ti 1.5 eV too high. So a change in the barrier for electrons between insulators was no better than predicting none.", "caveats": ["By our own rule, a cell is partly crystallised if its cations' strongest Bragg peak is over half a perfect crystal's. Glassy ones have 0.15 to 0.4 of it, and some lie between.", "The hybrid's gaps of these glasses can miss those of real films by about 2 eV either way. Silica's is 9.9 eV against a measured 8.9 (Afanas'ev and Stesmans, 2000), and MgO's barriers on GaN are 2.3 eV for holes and 0.1 for electrons, against a measured 1.2 and 2.8 (Supardan and colleagues, 2019)."], "against_photoemission": "This very pair wasn't compared. In the check's ZnO on GaN, the barrier for holes is 0.71 eV below one group's measured value. Nitrogen moves the valence edge, and this design may miss by another amount.", "quench_ps": 13.8, "partly_crystallised": false, "strongest_bragg_peak_of_the_cations": 0.174, "barriers_ev": {"electrons": -0.046, "holes": 0.042}, "r2scan_gap_at_one_k_point_ev": 1.016, "largest_force_left_ev_angstrom": 0.026, "structure_from_learned_potential": {"lattice_angstrom": [[9.567, 5.524, 0.0], [-9.567, 5.524, 0.0], [0.0, 0.0, 53.844]], "sites_fractional": [["Ga", 0.0054, 0.499, 0.5156], ["Ga", 0.1677, 0.8322, 0.5231], ["Ga", 1.0, 0.9964, 0.523], ["Ga", 0.1686, 0.3421, 0.5228], ["Ga", 0.3577, 0.6681, 0.5189], ["Ga", 0.3318, 0.1739, 0.5242], ["Ga", 0.5054, 0.499, 0.5137], ["Ga", 0.6479, 0.8215, 0.5177], ["Ga", 0.5024, 0.0093, 0.5233], ["Ga", 0.6807, 0.3323, 0.5214], ["Ga", 0.8358, 0.668, 0.5228], ["Ga", 0.8309, 0.155, 0.5255], ["N", 0.1795, 0.6661, 0.5108], ["N", 0.3315, 0.0051, 0.5114], ["N", 0.1647, 0.1709, 0.5109], ["N", 0.3373, 0.4965, 0.5073], ["N", 0.4971, 0.8455, 0.5066], ["N", 0.5063, 0.3312, 0.5093], ["N", 0.6714, 0.6661, 0.5076], ["N", 0.8282, 0.9878, 0.5102], ["N", 0.6716, 0.1637, 0.5092], ["N", 0.8412, 0.506, 0.5088], ["N", 0.003, 0.8316, 0.5097], ["N", 0.9968, 0.3274, 0.5096], ["Ga", 0.1694, 0.6689, 0.4728], ["Ga", 0.3336, 0.0011, 0.4743], ["Ga", 0.1665, 0.1668, 0.4741], ["Ga", 0.3316, 0.4988, 0.4713], ["Ga", 0.4999, 0.8362, 0.4715], ["Ga", 0.5003, 0.33, 0.4725], ["Ga", 0.6697, 0.6683, 0.4715], ["Ga", 0.8339, 0.9999, 0.4737], ["Ga", 0.6675, 0.1649, 0.4735], ["Ga", 0.8325, 0.5009, 0.4724], ["Ga", 0.0005, 0.8336, 0.4736], ["Ga", 0.9985, 0.3297, 0.473], ["N", 0.0, 0.5, 0.461], ["N", 0.1667, 0.8333, 0.461], ["N", 0.0, 0.0, 0.461], ["N", 0.1667, 0.3333, 0.461], ["N", 0.3333, 0.6667, 0.461], ["N", 0.3333, 0.1667, 0.461], ["N", 0.5, 0.5, 0.461], ["N", 0.6667, 0.8333, 0.461], ["N", 0.5, 0.0, 0.461], ["N", 0.6667, 0.3333, 0.461], ["N", 0.8333, 0.6667, 0.461], ["N", 0.8333, 0.1667, 0.461], ["Ga", 0.0, 0.5, 0.4246], ["Ga", 0.1667, 0.8333, 0.4246], ["Ga", 0.0, 0.0, 0.4246], ["Ga", 0.1667, 0.3333, 0.4246], ["Ga", 0.3333, 0.6667, 0.4246], ["Ga", 0.3333, 0.1667, 0.4246], ["Ga", 0.5, 0.5, 0.4246], ["Ga", 0.6667, 0.8333, 0.4246], ["Ga", 0.5, 0.0, 0.4246], ["Ga", 0.6667, 0.3333, 0.4246], ["Ga", 0.8333, 0.6667, 0.4246], ["Ga", 0.8333, 0.1667, 0.4246], ["N", 0.1667, 0.6667, 0.4127], ["N", 0.3333, 1.0, 0.4127], ["N", 0.1667, 0.1667, 0.4127], ["N", 0.3333, 0.5, 0.4127], ["N", 0.5, 0.8333, 0.4127], ["N", 0.5, 0.3333, 0.4127], ["N", 0.6667, 0.6667, 0.4127], ["N", 0.8333, 1.0, 0.4127], ["N", 0.6667, 0.1667, 0.4127], ["N", 0.8333, 0.5, 0.4127], ["N", 0.0, 0.8333, 0.4127], ["N", 1.0, 0.3333, 0.4127], ["Ga", 0.1667, 0.6667, 0.3764], ["Ga", 0.3333, 1.0, 0.3764], ["Ga", 0.1667, 0.1667, 0.3764], ["Ga", 0.3333, 0.5, 0.3764], ["Ga", 0.5, 0.8333, 0.3764], ["Ga", 0.5, 0.3333, 0.3764], ["Ga", 0.6667, 0.6667, 0.3764], ["Ga", 0.8333, 1.0, 0.3764], ["Ga", 0.6667, 0.1667, 0.3764], ["Ga", 0.8333, 0.5, 0.3764], ["Ga", 0.0, 0.8333, 0.3764], ["Ga", 1.0, 0.3333, 0.3764], ["N", 0.0, 0.5, 0.3645], ["N", 0.1667, 0.8333, 0.3645], ["N", 0.0, 0.0, 0.3645], ["N", 0.1667, 0.3333, 0.3645], ["N", 0.3333, 0.6667, 0.3645], ["N", 0.3333, 0.1667, 0.3645], ["N", 0.5, 0.5, 0.3645], ["N", 0.6667, 0.8333, 0.3645], ["N", 0.5, 0.0, 0.3645], ["N", 0.6667, 0.3333, 0.3645], ["N", 0.8333, 0.6667, 0.3645], ["N", 0.8333, 0.1667, 0.3645], ["Ga", 0.0, 0.5, 0.3281], ["Ga", 0.1667, 0.8333, 0.3281], ["Ga", 0.0, 0.0, 0.3281], ["Ga", 0.1667, 0.3333, 0.3281], ["Ga", 0.3333, 0.6667, 0.3281], ["Ga", 0.3333, 0.1667, 0.3281], ["Ga", 0.5, 0.5, 0.3281], ["Ga", 0.6667, 0.8333, 0.3281], ["Ga", 0.5, 0.0, 0.3281], ["Ga", 0.6667, 0.3333, 0.3281], ["Ga", 0.8333, 0.6667, 0.3281], ["Ga", 0.8333, 0.1667, 0.3281], ["N", 0.1667, 0.6667, 0.3163], ["N", 0.3333, 1.0, 0.3163], ["N", 0.1667, 0.1667, 0.3163], ["N", 0.3333, 0.5, 0.3163], ["N", 0.5, 0.8333, 0.3163], ["N", 0.5, 0.3333, 0.3163], ["N", 0.6667, 0.6667, 0.3163], ["N", 0.8333, 1.0, 0.3163], ["N", 0.6667, 0.1667, 0.3163], ["N", 0.8333, 0.5, 0.3163], ["N", 0.0, 0.8333, 0.3163], ["N", 1.0, 0.3333, 0.3163], ["H", 0.3333, 1.0, 0.2973], ["H", 0.1667, 0.1667, 0.2973], ["H", 0.3333, 0.5, 0.2973], ["H", 0.5, 0.8333, 0.2973], ["H", 0.6667, 0.6667, 0.2973], ["H", 0.6667, 0.1667, 0.2973], ["H", 0.8333, 0.5, 0.2973], ["H", 0.0, 0.8333, 0.2973], ["H", 1.0, 0.3333, 0.2973], ["Ga", 0.9989, 0.5062, 0.9996], ["Ga", 0.1709, 0.8382, 0.0082], ["Ga", 0.0018, 0.0087, 0.0068], ["Ga", 0.1475, 0.3197, 0.0008], ["Ga", 0.3348, 0.6592, 0.9965], ["Ga", 0.327, 0.161, 0.9991], ["Ga", 0.5002, 0.4947, 0.9978], ["Ga", 0.6676, 0.8332, 0.0002], ["Ga", 0.5005, 0.993, 0.9972], ["Ga", 0.6743, 0.3325, 0.9974], ["Ga", 0.8312, 0.6712, 0.9961], ["Ga", 0.8505, 0.1681, 0.0012], ["N", 0.1704, 0.6693, 0.0115], ["N", 0.3406, 0.0029, 0.0125], ["N", 0.1703, 0.1699, 0.0141], ["N", 0.3261, 0.4882, 0.01], ["N", 0.4974, 0.8282, 0.0114], ["N", 0.5013, 0.3267, 0.0099], ["N", 0.6648, 0.6642, 0.0113], ["N", 0.8312, 0.9966, 0.0142], ["N", 0.6727, 0.1617, 0.0095], ["N", 0.8317, 0.5055, 0.0111], ["N", 0.0007, 0.8372, 0.0117], ["N", 0.999, 0.3443, 0.0138], ["Ga", 0.1677, 0.6636, 0.0485], ["Ga", 0.3377, 0.0034, 0.049], ["Ga", 0.1694, 0.1691, 0.0497], ["Ga", 0.3332, 0.4989, 0.047], ["Ga", 0.4988, 0.8325, 0.0474], ["Ga", 0.5011, 0.3334, 0.0469], ["Ga", 0.6663, 0.6658, 0.0474], ["Ga", 0.8307, 0.9993, 0.0499], ["Ga", 0.6671, 0.1663, 0.0469], ["Ga", 0.8326, 0.5005, 0.0472], ["Ga", 0.9969, 0.8312, 0.0493], ["Ga", 1.0, 0.3349, 0.0491], ["N", 0.0, 0.5, 0.0601], ["N", 0.1667, 0.8333, 0.0601], ["N", 0.0, 0.0, 0.0601], ["N", 0.1667, 0.3333, 0.0601], ["N", 0.3333, 0.6667, 0.0601], ["N", 0.3333, 0.1667, 0.0601], ["N", 0.5, 0.5, 0.0601], ["N", 0.6667, 0.8333, 0.0601], ["N", 0.5, 0.0, 0.0601], ["N", 0.6667, 0.3333, 0.0601], ["N", 0.8333, 0.6667, 0.0601], ["N", 0.8333, 0.1667, 0.0601], ["Ga", 0.0, 0.5, 0.0965], ["Ga", 0.1667, 0.8333, 0.0965], ["Ga", 0.0, 0.0, 0.0965], ["Ga", 0.1667, 0.3333, 0.0965], ["Ga", 0.3333, 0.6667, 0.0965], ["Ga", 0.3333, 0.1667, 0.0965], ["Ga", 0.5, 0.5, 0.0965], ["Ga", 0.6667, 0.8333, 0.0965], ["Ga", 0.5, 0.0, 0.0965], ["Ga", 0.6667, 0.3333, 0.0965], ["Ga", 0.8333, 0.6667, 0.0965], ["Ga", 0.8333, 0.1667, 0.0965], ["N", 0.1667, 0.6667, 0.1084], ["N", 0.3333, 1.0, 0.1084], ["N", 0.1667, 0.1667, 0.1084], ["N", 0.3333, 0.5, 0.1084], ["N", 0.5, 0.8333, 0.1084], ["N", 0.5, 0.3333, 0.1084], ["N", 0.6667, 0.6667, 0.1084], ["N", 0.8333, 1.0, 0.1084], ["N", 0.6667, 0.1667, 0.1084], ["N", 0.8333, 0.5, 0.1084], ["N", 0.0, 0.8333, 0.1084], ["N", 1.0, 0.3333, 0.1084], ["Ga", 0.1667, 0.6667, 0.1447], ["Ga", 0.3333, 1.0, 0.1447], ["Ga", 0.1667, 0.1667, 0.1447], ["Ga", 0.3333, 0.5, 0.1447], ["Ga", 0.5, 0.8333, 0.1447], ["Ga", 0.5, 0.3333, 0.1447], ["Ga", 0.6667, 0.6667, 0.1447], ["Ga", 0.8333, 1.0, 0.1447], ["Ga", 0.6667, 0.1667, 0.1447], ["Ga", 0.8333, 0.5, 0.1447], ["Ga", 0.0, 0.8333, 0.1447], ["Ga", 1.0, 0.3333, 0.1447], ["N", 0.0, 0.5, 0.1566], ["N", 0.1667, 0.8333, 0.1566], ["N", 0.0, 0.0, 0.1566], ["N", 0.1667, 0.3333, 0.1566], ["N", 0.3333, 0.6667, 0.1566], ["N", 0.3333, 0.1667, 0.1566], ["N", 0.5, 0.5, 0.1566], ["N", 0.6667, 0.8333, 0.1566], ["N", 0.5, 0.0, 0.1566], ["N", 0.6667, 0.3333, 0.1566], ["N", 0.8333, 0.6667, 0.1566], ["N", 0.8333, 0.1667, 0.1566], ["Ga", 0.0, 0.5, 0.1929], ["Ga", 0.1667, 0.8333, 0.1929], ["Ga", 0.0, 0.0, 0.1929], ["Ga", 0.1667, 0.3333, 0.1929], ["Ga", 0.3333, 0.6667, 0.1929], ["Ga", 0.3333, 0.1667, 0.1929], ["Ga", 0.5, 0.5, 0.1929], ["Ga", 0.6667, 0.8333, 0.1929], ["Ga", 0.5, 0.0, 0.1929], ["Ga", 0.6667, 0.3333, 0.1929], ["Ga", 0.8333, 0.6667, 0.1929], ["Ga", 0.8333, 0.1667, 0.1929], ["N", 0.1667, 0.6667, 0.2048], ["N", 0.3333, 1.0, 0.2048], ["N", 0.1667, 0.1667, 0.2048], ["N", 0.3333, 0.5, 0.2048], ["N", 0.5, 0.8333, 0.2048], ["N", 0.5, 0.3333, 0.2048], ["N", 0.6667, 0.6667, 0.2048], ["N", 0.8333, 1.0, 0.2048], ["N", 0.6667, 0.1667, 0.2048], ["N", 0.8333, 0.5, 0.2048], ["N", 0.0, 0.8333, 0.2048], ["N", 1.0, 0.3333, 0.2048], ["H", 0.3333, 1.0, 0.2238], ["H", 0.1667, 0.1667, 0.2238], ["H", 0.3333, 0.5, 0.2238], ["H", 0.5, 0.8333, 0.2238], ["H", 0.6667, 0.6667, 0.2238], ["H", 0.6667, 0.1667, 0.2238], ["H", 0.8333, 0.5, 0.2238], ["H", 0.0, 0.8333, 0.2238], ["H", 1.0, 0.3333, 0.2238], ["Zn", 0.5415, 0.3283, 0.565], ["N", 0.3365, 0.6512, 0.9617], ["O", 0.0415, 0.3246, 0.7073], ["N", 0.1772, 0.1123, 0.6352], ["Zn", 0.3622, 0.931, 0.8956], ["Zn", 0.0756, 0.8257, 0.7625], ["Zn", 0.0542, 0.5003, 0.7078], ["Ba", 0.3422, 0.7722, 0.575], ["O", 0.5634, 0.4103, 0.5996], ["O", 0.0139, 0.0597, 0.7273], ["O", 0.9913, 0.151, 0.9121], ["O", 0.0078, 0.9861, 0.557], ["Zn", 0.0858, 0.2617, 0.7389], ["O", 0.552, 0.1833, 0.7107], ["Ba", 0.0738, 0.6895, 0.8711], ["O", 0.2065, 0.2006, 0.8702], ["Ba", 0.0709, 0.208, 0.5828], ["Zn", 0.0258, 0.6921, 0.8131], ["O", 0.205, 0.9757, 0.6895], ["O", 0.2704, 0.9532, 0.8635], ["O", 0.1445, 0.7935, 0.5566], ["O", 0.4558, 0.0769, 0.6532], ["O", 0.8943, 0.7446, 0.7498], ["Ba", 0.9822, 0.3903, 0.8044], ["Zn", 0.3733, 0.6491, 0.9096], ["O", 0.2418, 0.6546, 0.7094], ["O", 0.8839, 0.5015, 0.9155], ["Ba", 0.7122, 0.9539, 0.892], ["Ba", 0.3135, 0.149, 0.7292], ["Zn", 0.7225, 0.969, 0.8268], ["Zn", 0.2188, 0.0606, 0.8863], ["O", 0.2598, 0.4234, 0.6191], ["O", 0.1922, 0.4153, 0.5541], ["Ba", 0.6208, 0.3124, 0.6728], ["Zn", 0.4543, 0.334, 0.7922], ["O", 0.2264, 0.9781, 0.9157], ["Ba", 0.7422, 0.8607, 0.574], ["N", 0.5818, 0.7363, 0.9203], ["O", 0.1253, 0.8762, 0.7962], ["Ba", 0.7583, 0.4599, 0.7494], ["Zn", 0.5527, 0.8124, 0.7646], ["O", 0.6979, 0.8702, 0.9669], ["N", 0.8321, 0.1222, 0.5595], ["O", 0.4429, 0.4109, 0.6661], ["O", 0.0057, 0.5185, 0.9657], ["O", 0.9005, 0.1109, 0.8147], ["O", 0.2475, 0.8863, 0.7447], ["O", 0.7484, 0.0562, 0.6811], ["Ba", 0.0983, 0.0281, 0.83], ["O", 0.717, 0.76, 0.7103], ["O", 0.5547, 0.0648, 0.8956], ["N", 0.3667, 0.6934, 0.7697], ["O", 0.3507, 0.2337, 0.5573], ["Zn", 0.1717, 0.2828, 0.9007], ["O", 0.997, 0.1882, 0.9769], ["Ba", 0.8196, 0.4821, 0.5919], ["Zn", 0.3016, 0.3121, 0.6407], ["Zn", 0.8385, 0.8861, 0.7377], ["Zn", 0.9979, 0.9403, 0.6322], ["N", 0.3334, 0.4519, 0.9107], ["O", 0.8149, 0.6742, 0.5563], ["Zn", 0.2685, 0.0498, 0.6577], ["Ba", 0.7634, 0.7064, 0.7956], ["Zn", 0.7577, 0.5066, 0.8964], ["O", 0.2615, 0.1077, 0.9677], ["O", 0.9203, 0.7455, 0.8384], ["Ba", 0.4412, 0.5652, 0.7043], ["Zn", 0.7068, 0.8632, 0.6825], ["Zn", 0.358, 0.5134, 0.769], ["N", 0.7049, 0.3368, 0.5554], ["O", 0.2715, 0.8103, 0.6184], ["N", 0.6398, 0.5249, 0.8759], ["N", 0.941, 0.7866, 0.608], ["O", 0.2884, 0.3692, 0.7455], ["O", 0.8533, 0.8722, 0.6579], ["O", 0.5163, 0.4971, 0.9637], ["O", 0.9506, 0.2649, 0.7631], ["O", 0.6737, 0.1883, 0.607], ["Ba", 0.4115, 0.9274, 0.6935], ["O", 0.5601, 0.9958, 0.8203], ["Ba", 0.4182, 0.1194, 0.6049], ["Zn", 0.6807, 0.695, 0.9489], ["O", 0.1335, 0.6184, 0.8302], ["Ba", 0.3003, 0.629, 0.6426], ["Ba", 0.7731, 0.1616, 0.7227], ["O", 0.5092, 0.7091, 0.5449], ["Ba", 0.4024, 0.7312, 0.8229], ["N", 0.852, 0.7021, 0.9612], ["Ba", 0.9216, 0.3052, 0.9386], ["Ba", 0.0215, 0.1282, 0.6803], ["Ba", 0.5228, 0.1425, 0.8518], ["Ba", 0.4024, 0.0189, 0.7862], ["Zn", 0.7435, 0.699, 0.8553], ["O", 0.4981, 0.0047, 0.5578], ["N", 0.7369, 0.9181, 0.7641], ["Ba", 0.1841, 0.7565, 0.9466], ["O", 0.271, 0.7339, 0.902], ["Zn", 0.3692, 0.5099, 0.9468], ["Zn", 0.835, 0.5262, 0.9517], ["O", 0.469, 0.9687, 0.9634], ["Zn", 0.5161, 0.8196, 0.9522], ["Zn", 0.9989, 0.8192, 0.571], ["Zn", 0.8581, 0.0868, 0.7798], ["Ba", 0.4021, 0.4123, 0.8482], ["Ba", 0.6358, 0.9969, 0.6361], ["O", 0.3823, 0.2142, 0.8209], ["Zn", 0.6931, 0.164, 0.5711], ["Ba", 0.9647, 0.7675, 0.7003], ["O", 0.882, 0.545, 0.7919], ["N", 0.655, 0.801, 0.8454], ["Ba", 0.0269, 0.9996, 0.9446], ["O", 0.511, 0.2616, 0.7668], ["O", 0.5399, 0.7479, 0.6092], ["O", 0.5147, 0.7511, 0.6689], ["Zn", 0.274, 0.7256, 0.7427], ["Zn", 0.5407, 0.5646, 0.9017], ["Ba", 0.4148, 0.5031, 0.581], ["Zn", 0.1076, 0.7987, 0.6147], ["Ba", 0.4721, 0.1803, 0.9395], ["O", 0.464, 0.5089, 0.7986], ["O", 0.7052, 0.3323, 0.9635], ["O", 0.8837, 0.499, 0.7075], ["Ba", 0.6437, 0.6419, 0.6366]]}, "structure_after_r2scan": {"lattice_angstrom": [[9.567, 5.524, 0.0], [-9.567, 5.524, 0.0], [0.0, 0.0, 53.844]], "sites_fractional": [["Ga", 0.0035, 0.4987, 0.5163], ["Ga", 0.1645, 0.8318, 0.5231], ["Ga", 0.9979, 0.9963, 0.5229], ["Ga", 0.1662, 0.3413, 0.5226], ["Ga", 0.3549, 0.6689, 0.5193], ["Ga", 0.3299, 0.1736, 0.524], ["Ga", 0.5033, 0.4986, 0.5145], ["Ga", 0.6464, 0.8219, 0.5183], ["Ga", 0.5002, 0.0097, 0.5229], ["Ga", 0.6785, 0.3331, 0.5218], ["Ga", 0.8333, 0.6683, 0.5229], ["Ga", 0.8274, 0.1545, 0.526], ["N", 0.1774, 0.6664, 0.5108], ["N", 0.3287, 0.0045, 0.5112], ["N", 0.1629, 0.1705, 0.5107], ["N", 0.3358, 0.4974, 0.5075], ["N", 0.4961, 0.8452, 0.5067], ["N", 0.5042, 0.3311, 0.5093], ["N", 0.6684, 0.6662, 0.5079], ["N", 0.8263, 0.9883, 0.5103], ["N", 0.6699, 0.1649, 0.5093], ["N", 0.8397, 0.5065, 0.509], ["N", 0.0006, 0.8317, 0.5096], ["N", 0.9944, 0.3273, 0.5096], ["Ga", 0.1692, 0.6687, 0.4731], ["Ga", 0.3331, 0.001, 0.4743], ["Ga", 0.1662, 0.1668, 0.4741], ["Ga", 0.3317, 0.4989, 0.4717], ["Ga", 0.4999, 0.8364, 0.4717], ["Ga", 0.5002, 0.3302, 0.4727], ["Ga", 0.6691, 0.6682, 0.4718], ["Ga", 0.8334, 0.9997, 0.4739], ["Ga", 0.6675, 0.1653, 0.4737], ["Ga", 0.8327, 0.501, 0.4727], ["Ga", 0.0001, 0.8337, 0.4737], ["Ga", 0.9981, 0.33, 0.4732], ["N", 0.0, 0.5, 0.461], ["N", 0.1667, 0.8333, 0.461], ["N", 0.0, 0.0, 0.461], ["N", 0.1667, 0.3333, 0.461], ["N", 0.3333, 0.6667, 0.461], ["N", 0.3333, 0.1667, 0.461], ["N", 0.5, 0.5, 0.461], ["N", 0.6667, 0.8333, 0.461], ["N", 0.5, 0.0, 0.461], ["N", 0.6667, 0.3333, 0.461], ["N", 0.8333, 0.6667, 0.461], ["N", 0.8333, 0.1667, 0.461], ["Ga", 0.0, 0.5, 0.4246], ["Ga", 0.1667, 0.8333, 0.4246], ["Ga", 0.0, 0.0, 0.4246], ["Ga", 0.1667, 0.3333, 0.4246], ["Ga", 0.3333, 0.6667, 0.4246], ["Ga", 0.3333, 0.1667, 0.4246], ["Ga", 0.5, 0.5, 0.4246], ["Ga", 0.6667, 0.8333, 0.4246], ["Ga", 0.5, 0.0, 0.4246], ["Ga", 0.6667, 0.3333, 0.4246], ["Ga", 0.8333, 0.6667, 0.4246], ["Ga", 0.8333, 0.1667, 0.4246], ["N", 0.1667, 0.6667, 0.4127], ["N", 0.3333, 1.0, 0.4127], ["N", 0.1667, 0.1667, 0.4127], ["N", 0.3333, 0.5, 0.4127], ["N", 0.5, 0.8333, 0.4127], ["N", 0.5, 0.3333, 0.4127], ["N", 0.6667, 0.6667, 0.4127], ["N", 0.8333, 1.0, 0.4127], ["N", 0.6667, 0.1667, 0.4127], ["N", 0.8333, 0.5, 0.4127], ["N", 0.0, 0.8333, 0.4127], ["N", 1.0, 0.3333, 0.4127], ["Ga", 0.1667, 0.6667, 0.3764], ["Ga", 0.3333, 1.0, 0.3764], ["Ga", 0.1667, 0.1667, 0.3764], ["Ga", 0.3333, 0.5, 0.3764], ["Ga", 0.5, 0.8333, 0.3764], ["Ga", 0.5, 0.3333, 0.3764], ["Ga", 0.6667, 0.6667, 0.3764], ["Ga", 0.8333, 1.0, 0.3764], ["Ga", 0.6667, 0.1667, 0.3764], ["Ga", 0.8333, 0.5, 0.3764], ["Ga", 0.0, 0.8333, 0.3764], ["Ga", 1.0, 0.3333, 0.3764], ["N", 0.0, 0.5, 0.3645], ["N", 0.1667, 0.8333, 0.3645], ["N", 0.0, 0.0, 0.3645], ["N", 0.1667, 0.3333, 0.3645], ["N", 0.3333, 0.6667, 0.3645], ["N", 0.3333, 0.1667, 0.3645], ["N", 0.5, 0.5, 0.3645], ["N", 0.6667, 0.8333, 0.3645], ["N", 0.5, 0.0, 0.3645], ["N", 0.6667, 0.3333, 0.3645], ["N", 0.8333, 0.6667, 0.3645], ["N", 0.8333, 0.1667, 0.3645], ["Ga", 0.0, 0.5, 0.3281], ["Ga", 0.1667, 0.8333, 0.3281], ["Ga", 0.0, 0.0, 0.3281], ["Ga", 0.1667, 0.3333, 0.3281], ["Ga", 0.3333, 0.6667, 0.3281], ["Ga", 0.3333, 0.1667, 0.3281], ["Ga", 0.5, 0.5, 0.3281], ["Ga", 0.6667, 0.8333, 0.3281], ["Ga", 0.5, 0.0, 0.3281], ["Ga", 0.6667, 0.3333, 0.3281], ["Ga", 0.8333, 0.6667, 0.3281], ["Ga", 0.8333, 0.1667, 0.3281], ["N", 0.1667, 0.6667, 0.3163], ["N", 0.3333, 1.0, 0.3163], ["N", 0.1667, 0.1667, 0.3163], ["N", 0.3333, 0.5, 0.3163], ["N", 0.5, 0.8333, 0.3163], ["N", 0.5, 0.3333, 0.3163], ["N", 0.6667, 0.6667, 0.3163], ["N", 0.8333, 1.0, 0.3163], ["N", 0.6667, 0.1667, 0.3163], ["N", 0.8333, 0.5, 0.3163], ["N", 0.0, 0.8333, 0.3163], ["N", 1.0, 0.3333, 0.3163], ["H", 0.3333, 1.0, 0.2973], ["H", 0.1667, 0.1667, 0.2973], ["H", 0.3333, 0.5, 0.2973], ["H", 0.5, 0.8333, 0.2973], ["H", 0.6667, 0.6667, 0.2973], ["H", 0.6667, 0.1667, 0.2973], ["H", 0.8333, 0.5, 0.2973], ["H", 0.0, 0.8333, 0.2973], ["H", 1.0, 0.3333, 0.2973], ["Ga", 0.9967, 0.5045, 0.9993], ["Ga", 0.1711, 0.8384, 0.0077], ["Ga", 0.0016, 0.0065, 0.007], ["Ga", 0.146, 0.3204, 0.0002], ["Ga", 0.3338, 0.6602, 0.9966], ["Ga", 0.3253, 0.1613, 0.999], ["Ga", 0.4991, 0.4955, 0.9978], ["Ga", 0.6669, 0.8339, 0.0002], ["Ga", 0.5013, 0.9943, 0.9971], ["Ga", 0.6717, 0.3326, 0.9974], ["Ga", 0.8296, 0.6705, 0.9961], ["Ga", 0.851, 0.1693, 0.0011], ["N", 0.1686, 0.6686, 0.0114], ["N", 0.3406, 0.0034, 0.0124], ["N", 0.1683, 0.1702, 0.0139], ["N", 0.3255, 0.4888, 0.01], ["N", 0.497, 0.829, 0.0114], ["N", 0.4994, 0.327, 0.01], ["N", 0.6641, 0.6648, 0.0113], ["N", 0.832, 0.9978, 0.014], ["N", 0.673, 0.163, 0.0095], ["N", 0.8304, 0.5049, 0.0111], ["N", 0.9999, 0.8354, 0.0119], ["N", 0.9987, 0.3444, 0.014], ["Ga", 0.1673, 0.6636, 0.0483], ["Ga", 0.3377, 0.0034, 0.0487], ["Ga", 0.1694, 0.1697, 0.0495], ["Ga", 0.3328, 0.4986, 0.0468], ["Ga", 0.4989, 0.8327, 0.0473], ["Ga", 0.501, 0.3335, 0.0468], ["Ga", 0.6661, 0.6658, 0.0473], ["Ga", 0.8306, 0.9994, 0.0497], ["Ga", 0.6673, 0.1664, 0.0468], ["Ga", 0.8323, 0.5003, 0.0471], ["Ga", 0.9971, 0.831, 0.0493], ["Ga", 0.0002, 0.3352, 0.0491], ["N", 0.0, 0.5, 0.0601], ["N", 0.1667, 0.8333, 0.0601], ["N", 0.0, 0.0, 0.0601], ["N", 0.1667, 0.3333, 0.0601], ["N", 0.3333, 0.6667, 0.0601], ["N", 0.3333, 0.1667, 0.0601], ["N", 0.5, 0.5, 0.0601], ["N", 0.6667, 0.8333, 0.0601], ["N", 0.5, 0.0, 0.0601], ["N", 0.6667, 0.3333, 0.0601], ["N", 0.8333, 0.6667, 0.0601], ["N", 0.8333, 0.1667, 0.0601], ["Ga", 0.0, 0.5, 0.0965], ["Ga", 0.1667, 0.8333, 0.0965], ["Ga", 0.0, 0.0, 0.0965], ["Ga", 0.1667, 0.3333, 0.0965], ["Ga", 0.3333, 0.6667, 0.0965], ["Ga", 0.3333, 0.1667, 0.0965], ["Ga", 0.5, 0.5, 0.0965], ["Ga", 0.6667, 0.8333, 0.0965], ["Ga", 0.5, 0.0, 0.0965], ["Ga", 0.6667, 0.3333, 0.0965], ["Ga", 0.8333, 0.6667, 0.0965], ["Ga", 0.8333, 0.1667, 0.0965], ["N", 0.1667, 0.6667, 0.1084], ["N", 0.3333, 1.0, 0.1084], ["N", 0.1667, 0.1667, 0.1084], ["N", 0.3333, 0.5, 0.1084], ["N", 0.5, 0.8333, 0.1084], ["N", 0.5, 0.3333, 0.1084], ["N", 0.6667, 0.6667, 0.1084], ["N", 0.8333, 1.0, 0.1084], ["N", 0.6667, 0.1667, 0.1084], ["N", 0.8333, 0.5, 0.1084], ["N", 0.0, 0.8333, 0.1084], ["N", 1.0, 0.3333, 0.1084], ["Ga", 0.1667, 0.6667, 0.1447], ["Ga", 0.3333, 1.0, 0.1447], ["Ga", 0.1667, 0.1667, 0.1447], ["Ga", 0.3333, 0.5, 0.1447], ["Ga", 0.5, 0.8333, 0.1447], ["Ga", 0.5, 0.3333, 0.1447], ["Ga", 0.6667, 0.6667, 0.1447], ["Ga", 0.8333, 1.0, 0.1447], ["Ga", 0.6667, 0.1667, 0.1447], ["Ga", 0.8333, 0.5, 0.1447], ["Ga", 0.0, 0.8333, 0.1447], ["Ga", 1.0, 0.3333, 0.1447], ["N", 0.0, 0.5, 0.1566], ["N", 0.1667, 0.8333, 0.1566], ["N", 0.0, 0.0, 0.1566], ["N", 0.1667, 0.3333, 0.1566], ["N", 0.3333, 0.6667, 0.1566], ["N", 0.3333, 0.1667, 0.1566], ["N", 0.5, 0.5, 0.1566], ["N", 0.6667, 0.8333, 0.1566], ["N", 0.5, 0.0, 0.1566], ["N", 0.6667, 0.3333, 0.1566], ["N", 0.8333, 0.6667, 0.1566], ["N", 0.8333, 0.1667, 0.1566], ["Ga", 0.0, 0.5, 0.1929], ["Ga", 0.1667, 0.8333, 0.1929], ["Ga", 0.0, 0.0, 0.1929], ["Ga", 0.1667, 0.3333, 0.1929], ["Ga", 0.3333, 0.6667, 0.1929], ["Ga", 0.3333, 0.1667, 0.1929], ["Ga", 0.5, 0.5, 0.1929], ["Ga", 0.6667, 0.8333, 0.1929], ["Ga", 0.5, 0.0, 0.1929], ["Ga", 0.6667, 0.3333, 0.1929], ["Ga", 0.8333, 0.6667, 0.1929], ["Ga", 0.8333, 0.1667, 0.1929], ["N", 0.1667, 0.6667, 0.2048], ["N", 0.3333, 1.0, 0.2048], ["N", 0.1667, 0.1667, 0.2048], ["N", 0.3333, 0.5, 0.2048], ["N", 0.5, 0.8333, 0.2048], ["N", 0.5, 0.3333, 0.2048], ["N", 0.6667, 0.6667, 0.2048], ["N", 0.8333, 1.0, 0.2048], ["N", 0.6667, 0.1667, 0.2048], ["N", 0.8333, 0.5, 0.2048], ["N", 0.0, 0.8333, 0.2048], ["N", 1.0, 0.3333, 0.2048], ["H", 0.3333, 1.0, 0.2238], ["H", 0.1667, 0.1667, 0.2238], ["H", 0.3333, 0.5, 0.2238], ["H", 0.5, 0.8333, 0.2238], ["H", 0.6667, 0.6667, 0.2238], ["H", 0.6667, 0.1667, 0.2238], ["H", 0.8333, 0.5, 0.2238], ["H", 0.0, 0.8333, 0.2238], ["H", 1.0, 0.3333, 0.2238], ["Zn", 0.5365, 0.3317, 0.5652], ["N", 0.333, 0.6532, 0.9619], ["O", 0.0469, 0.3352, 0.7072], ["N", 0.1556, 0.1119, 0.6354], ["Zn", 0.3551, 0.9317, 0.8953], ["Zn", 0.0575, 0.8282, 0.7637], ["Zn", 0.0392, 0.5019, 0.7091], ["Ba", 0.3431, 0.785, 0.5759], ["O", 0.5515, 0.4132, 0.5999], ["O", 0.9942, 0.0628, 0.7311], ["O", 0.9773, 0.1487, 0.9122], ["O", 0.0053, 0.988, 0.5568], ["Zn", 0.0679, 0.2662, 0.7407], ["O", 0.5292, 0.188, 0.712], ["Ba", 0.0644, 0.6934, 0.8721], ["O", 0.1899, 0.198, 0.8714], ["Ba", 0.062, 0.2051, 0.5829], ["Zn", 0.0119, 0.6936, 0.8149], ["O", 0.1778, 0.9809, 0.6908], ["O", 0.2644, 0.9569, 0.864], ["O", 0.1381, 0.7916, 0.5565], ["O", 0.4373, 0.0873, 0.655], ["O", 0.8783, 0.7393, 0.7502], ["Ba", 0.9725, 0.3939, 0.8052], ["Zn", 0.3724, 0.6531, 0.9102], ["O", 0.2202, 0.6646, 0.7115], ["O", 0.8775, 0.5003, 0.9154], ["Ba", 0.7047, 0.9599, 0.8925], ["Ba", 0.2941, 0.155, 0.7319], ["Zn", 0.7123, 0.9748, 0.8275], ["Zn", 0.2066, 0.059, 0.8868], ["O", 0.2394, 0.4265, 0.6189], ["O", 0.183, 0.4105, 0.554], ["Ba", 0.5926, 0.322, 0.6748], ["Zn", 0.4328, 0.3392, 0.7941], ["O", 0.2124, 0.9714, 0.9158], ["Ba", 0.7362, 0.862, 0.5756], ["N", 0.5798, 0.7384, 0.9204], ["O", 0.105, 0.8771, 0.7975], ["Ba", 0.7416, 0.4582, 0.7524], ["Zn", 0.5381, 0.8174, 0.7667], ["O", 0.6951, 0.8687, 0.967], ["N", 0.8221, 0.1182, 0.5599], ["O", 0.4141, 0.4159, 0.6668], ["O", 0.9964, 0.5106, 0.9655], ["O", 0.8899, 0.1202, 0.815], ["O", 0.2339, 0.8977, 0.7464], ["O", 0.7358, 0.0561, 0.682], ["Ba", 0.0776, 0.0309, 0.8308], ["O", 0.6975, 0.7584, 0.7125], ["O", 0.5461, 0.072, 0.8964], ["N", 0.3502, 0.7032, 0.7719], ["O", 0.3467, 0.2361, 0.5569], ["Zn", 0.1597, 0.2841, 0.9022], ["O", 0.9957, 0.1948, 0.976], ["Ba", 0.8062, 0.4861, 0.5931], ["Zn", 0.2717, 0.3124, 0.6415], ["Zn", 0.8185, 0.8838, 0.7401], ["Zn", 0.9758, 0.9356, 0.634], ["N", 0.3263, 0.4524, 0.911], ["O", 0.8104, 0.6778, 0.5563], ["Zn", 0.2476, 0.054, 0.659], ["Ba", 0.7461, 0.7074, 0.7981], ["Zn", 0.746, 0.5005, 0.8966], ["O", 0.257, 0.1052, 0.9679], ["O", 0.9113, 0.7515, 0.8406], ["Ba", 0.4017, 0.5634, 0.7057], ["Zn", 0.6847, 0.8611, 0.6849], ["Zn", 0.3421, 0.523, 0.7713], ["N", 0.7018, 0.3407, 0.5558], ["O", 0.2647, 0.8258, 0.6189], ["N", 0.628, 0.5194, 0.876], ["N", 0.9279, 0.7896, 0.608], ["O", 0.2695, 0.3764, 0.7481], ["O", 0.8345, 0.8607, 0.6602], ["O", 0.5127, 0.4994, 0.9637], ["O", 0.9224, 0.2682, 0.7628], ["O", 0.6574, 0.1868, 0.6078], ["Ba", 0.3877, 0.9339, 0.6955], ["O", 0.5498, 0.0024, 0.8213], ["Ba", 0.4046, 0.1296, 0.6063], ["Zn", 0.6773, 0.6944, 0.9492], ["O", 0.1207, 0.6193, 0.8315], ["Ba", 0.2861, 0.6357, 0.6423], ["Ba", 0.7659, 0.1878, 0.7203], ["O", 0.505, 0.7105, 0.5456], ["Ba", 0.3908, 0.7366, 0.825], ["N", 0.8518, 0.7039, 0.9612], ["Ba", 0.8971, 0.2924, 0.9389], ["Ba", 0.0055, 0.1166, 0.6832], ["Ba", 0.5141, 0.1522, 0.8523], ["Ba", 0.3816, 0.0226, 0.7888], ["Zn", 0.7333, 0.7024, 0.8574], ["O", 0.4928, 0.0087, 0.557], ["N", 0.7239, 0.9058, 0.7691], ["Ba", 0.1732, 0.7486, 0.9457], ["O", 0.2679, 0.7346, 0.9013], ["Zn", 0.3607, 0.508, 0.9473], ["Zn", 0.8282, 0.5252, 0.9517], ["O", 0.4753, 0.9739, 0.9632], ["Zn", 0.5136, 0.8198, 0.9519], ["Zn", 0.9944, 0.8206, 0.5711], ["Zn", 0.8402, 0.0914, 0.7796], ["Ba", 0.3841, 0.4142, 0.8507], ["Ba", 0.6144, 0.9996, 0.638], ["O", 0.3615, 0.216, 0.8223], ["Zn", 0.6864, 0.1658, 0.5719], ["Ba", 0.9388, 0.7589, 0.7018], ["O", 0.8653, 0.5438, 0.7943], ["N", 0.6476, 0.8068, 0.8468], ["Ba", 0.0194, 0.0005, 0.9447], ["O", 0.491, 0.2676, 0.7686], ["O", 0.5217, 0.7499, 0.6103], ["O", 0.4939, 0.7553, 0.6705], ["Zn", 0.2564, 0.7346, 0.7451], ["Zn", 0.537, 0.5634, 0.9031], ["Ba", 0.4019, 0.5044, 0.5814], ["Zn", 0.097, 0.8078, 0.6154], ["Ba", 0.4641, 0.1764, 0.9392], ["O", 0.4433, 0.5144, 0.8012], ["O", 0.6946, 0.3319, 0.9634], ["O", 0.8594, 0.482, 0.7082], ["Ba", 0.6193, 0.6416, 0.6387]]}, "definitions": "The barrier for holes is the channel's valence edge less the insulator's, and that for electrons is the insulator's conduction edge less the channel's. By our own rule, the glass's valence edge passes over one filled level for every 20 anions, which in oxides usually puts it 0.2 to 0.7 eV under the highest, and with nitrogen can put it further. Its conduction edge passes over up to as many empty levels that are spread over fewer than ten atoms.", "run_times": ["r²SCAN and HSE06 on the channel's crystal (4 atoms): 11 s on 16 vCPUs (Intel Xeon).", "melt, quench and vibrations of the glass with PET-MAD, 6 runs (111 atoms): 1,650 to 3,143 s each on 4 vCPUs (AMD EPYC).", "r²SCAN relaxation of the glass in the DFT code, 6 runs (111 atoms): 178 to 2,429 s each on 16 vCPUs (AMD EPYC, Intel Xeon).", "levels of the glass in the DFT code, once with HSE06 and twice with dielectric-dependent PBE0, 6 runs (111 atoms): 497 to 896 s each on 16 vCPUs (AMD EPYC).", "melt and quench of the insulator on the channel with PET-MAD, 10 runs (291 atoms): 720 to 1,824 s each on 16 vCPUs (AMD EPYC, Intel Xeon).", "r²SCAN relaxation of the stack in the DFT code, 10 runs (381 atoms): 644 to 1,978 s each on 16 vCPUs (AMD EPYC, Intel Xeon)."]}